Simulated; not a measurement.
{"formula": "Bi2Ti4O11", "space_group": "C2/c", "property": "point defect", "of": {"defect": "interstitial H"}, "method": {"name": "DD-RSH-CAM supercell at one k-point, with the atoms held where r²SCAN left them after a search in PBEsol, and corrected for its size", "program": "Our DFT code for the hybrid's energies, with VASP 6.6.1 for the search and the defect's orbitals, our DFT code for the band gap and the permittivities, and pydefect 0.10.1 for the correction", "known_error": "Hydrogen's levels were 0.13 eV from measured ones on average in eight semiconductors, though in wide gaps it came out deep where a shallow state is also seen. Those checks against measurement, and any on this hybrid's levels in the notes, took its energies from VASP, and weren't repeated with our DFT code's, which are used here."}, "notes": ["Charges from +1 to −1 were calculated, in a supercell of 102 atoms whose images lie 9.3 Å apart. There, at one mean-value k-point, away from Γ, VASP relaxed eleven defect structures with PBEsol, and then, with r²SCAN, the best at each charge that the defect held. A relaxation stops, often at its first step in the second functional, once it is predicted to gain under 4 meV more in the first or 8 meV in the second, and that gain is counted. One that runs out of steps may have up to 50 meV left. The size correction (after Kumagai and Oba) uses a static permittivity of 28 to 72 by axis.", "Only its likeliest places were calculated, so a lower one may have been missed. Only the nearest neighbours are listed, so longer bonds may be left out."], "caution": "Some of these results are doubtful; see the notes after them.", "structure": {"cell": {"a": 14.673, "b": 3.805, "c": 15, "beta": 93.01}, "sites": [["Bi", "8f", 0.1788, 0.1717, 0.3197], ["Ti", "8f", 0.0522, 0.2508, 0.6403], ["Ti", "8f", 0.1464, 0.26, 0.0171], ["O", "4e", 0, 0.7718, 0.25], ["O", "8f", 0.054, 0.2496, 0.9254], ["O", "8f", 0.0786, 0.2519, 0.1285], ["O", "8f", 0.1376, 0.2469, 0.5345], ["O", "8f", 0.1839, 0.259, 0.7228], ["O", "8f", 0.2308, 0.2335, 0.9171]], "relaxed_in": "r²SCAN", "starting_structure": "a measured one from the Crystallography Open Database"}, "values": {"host_band_gap_eV": 4.46, "stable_charges": [1, 0, -1], "transition_levels": [{"charges": "+1/0", "above_valence_band_eV": 4.03, "below_conduction_band_eV": 0.43}, {"charges": "0/-1", "above_valence_band_eV": 4.15, "below_conduction_band_eV": 0.31}]}, "ground_state": {"method": "r²SCAN", "program": "our DFT code", "energy_above_hull_meV_per_atom": 0, "magnetic_order": "none"}, "notes_on_the_results": {"notes": ["VASP then ran DD-RSH-CAM on four of the defect's structures and on the perfect cell, with the atoms held. Those are the states that were stable in r²SCAN or might become so, and the hybrid hasn't tested any other charge. The valence-band top is the perfect cell's highest level, moved by r²SCAN's step from its k-point to the true top, and the gap of 4.5 eV is DD-RSH-CAM's by our DFT code. These values leave out spin–orbit coupling, which hardly changes the ground state's gap. DD-RSH-CAM's share of exact exchange falls from 100% at short range to 17% at long range, which is the inverse of the crystal's electronic permittivity, and is half way between at 0.3 Å. Where a band edge is made of d levels whose shell isn't full, DD-RSH-CAM's gap can be far too wide: by 1 to 3 eV in the monoxides from MnO to NiO (Liu et al., 2020, J. Phys.: Condens. Matter 32, 015502). In our tests it is 0.7 eV too wide in TiO₂, whose shell is empty, and in LiCoO₂, whose cobalt has no moment, it is 6.5 eV where HSE06 gives 4.2. Our DFT code then ran each of VASP's DD-RSH-CAM supercells again, with its own PAW files, starting from VASP's spins, and sought no other spin. The hybrid's energies and forces, the potentials for its size corrections and the perfect cell's levels are all our DFT code's. VASP's runs give only the shapes and heights of the defect's orbitals, which decide whether a state counts, and the atoms' shares of the spin.", "As the Fermi level rises through the gap, the defect's charge goes from +1 to 0, then −1. (+1/0) lies 4.03 eV above the valence-band top and 0.43 eV below the conduction-band bottom. (0/−1) lies 4.15 eV above the valence-band top and 0.31 eV below the conduction-band bottom.", "Counting from the valence-band top, the study from r²SCAN's energies, in HSE06's gap of 3.6 eV, has (+1/−1) at 3.36 eV. That puts (+1/−1) 0.23 eV below HSE06's conduction-band bottom.", "At a charge of +1, it has 1 O at 0.99 Å. At a charge of 0, with one unpaired electron and 85% of the atoms' spin on one Ti, it has 1 O at 0.99 Å. At a charge of −1, it has 1 Bi at 1.80 Å.", "At a charge of 0, DD-RSH-CAM leaves a force of 1.5 eV/Å, net of any in the perfect cell, on an atom, so that state might gain up to some tenths of an eV by relaxing.", "The charge 0 is stable by only 0.06 eV, which is within this method's error, so it may not be stable at all.", "The remaining notes are on the crystal's structure and ground state.", "Without spin–orbit coupling, a wide gap in r²SCAN of an oxide of Bi is typically within about 10% of the measured edge of absorption."]}, "run_times": {"this_property": ["Our DFT code, r²SCAN DFPT permittivity and Born charges with their ground state (34 atoms, 48 k-points, further k-points of its own for the field's response): 85 s on 16 vCPUs (AMD EPYC).", "Our DFT code, RPA@r²SCAN dielectric matrix at one q-point with its ground state (34 atoms, 3 k-points, 1,744 empty bands, 150 eV screening cutoff): 81 s on 16 vCPUs (AMD EPYC).", "Our DFT code, DD-RSH-CAM single point (34 atoms, 24 k-points): 4.2 min on 16 vCPUs (AMD EPYC).", "Our DFT code, DD-RSH-CAM's screened stand-in single point with band energies (34 atoms, 24 k-points, bands at 3 k-points): 6.6 min on 16 vCPUs (AMD EPYC).", "Our DFT code, r²SCAN single point (34 atoms, 24 k-points): 19 s on 4 vCPUs (AMD EPYC).", "Our DFT code, HSE06 single point with band energies (34 atoms, 24 k-points, bands at 3 k-points): 5.1 min on 16 vCPUs (AMD EPYC).", "Our DFT code, r²SCAN single point with band energies (34 atoms, 54 k-points, bands at 4 k-points): 12 s on 16 vCPUs (AMD EPYC).", "Our DFT code, r²SCAN DFPT Γ-point phonons, permittivity and Born charges with their ground state (34 atoms, 48 k-points, further k-points of its own for the field's response): 2.9 min on 16 vCPUs (AMD EPYC).", "Our DFT code, r²SCAN DFPT Γ-point phonons with their ground state (34 atoms, 150 k-points): 6.1 min on 16 vCPUs (AMD EPYC).", "pydefect, finite-size charge corrections, 20 runs: 2 to 7 s each on 4 vCPUs, summing to 58 s.", "Our DFT code, DD-RSH-CAM single point of a supercell, 5 runs (1 k-point): from 4.3 min (103 atoms) to 19 min (103 atoms, spin-polarised) on 4 vCPUs (Intel Xeon), summing to 51 min.", "Its runs, timed or not, include those on the perfect crystal, and the semilocal search for the defect's structures."]}}